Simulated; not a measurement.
{"film": "amorphous In–Ga–Zn oxide (In:Ga:Zn = 2:3:1)", "defect": "one Cl in place of an O", "series": "Cl atoms in place of O in amorphous In–Ga–Zn oxide (In:Ga:Zn = 2:3:1), from site to site", "method": "Plane-wave PAW DFT in our DFT code, at the one k-point (¼, ¼, ¼) and at the film's own fixed lattice. r²SCAN found the structures, with the middle of a smooth cutoff at 330 eV in the searches and then at 540 eV. HSE06, DD-PBE0 and HISS are single points at those structures, at 510 eV. DD-PBE0 has 1/ε∞ = 0.282 of exact exchange, by the film's calculated ε∞, and HISS is a double range-separated hybrid. An even number of electrons was relaxed without spin, and then tested for a lower magnetic state in r²SCAN, but not in the hybrids. \"HSE06, relaxed\" is no single point, but has each structure converged again in HSE06. At each charge DFT relaxed starting structures about the site. Where a first round of those gave a form of the wanted sort, with an even number of electrons, a learned potential proposed more. The lowest form of that sort was taken, which needn't be the lowest in the cell. Where hops were searched, it then settled, step by step, into any lower minimum that it reaches with its charge kept, either over less than 0.2 eV or, if that minimum is no hop away, by a way no higher than its lowest hop. The film wasn't annealed about it. At +1 it's the ion Cl⁻ at the chosen O's site, or within 2.5 Å of it. At −1, r²SCAN searched for a form that traps two further electrons on metals, of which one lies within 4.2 Å of that site or of the ion. Where there is none, or the level (+1/−1) lies over the conduction edge, it's a shallow donor as far as this search shows, and any such trap is at most metastable. Its starts had the ion at or beside its site, so that form and level are for an ion that has had no time to diffuse away. Parting into a neutral vacancy and a distant ion is often lower, and is estimated apart, where both were calculated. That adds the vacancy's formation energy to that of the added ion that is its cell's lowest in r²SCAN, with no interaction or barrier. Charge 0 wasn't searched, since all three traps of one electron that we tested gave it to the band in a larger cell. A formation energy has the Fermi level at the same method's conduction edge, counts Cl from ½Cl₂ and O from ½O₂ at rest, and has Kumagai and Oba's correction for a charge's images. A level (q/q′) is the Fermi level at which those charges' lowest forms tie. Unless they say otherwise, levels are counted from the same method's conduction edge in the perfect cell, with its atoms at rest, so a positive one is in the band. The valence edge is that cell's highest filled level, and a level under it means that the holes would rather be in the band. Two charges' forms may lie at different places, and what is calculated from both then includes the energy of that move. The edges are from a 2×2×2 mesh through Γ. Electrons that spread over more than a quarter of the atoms are the band's, and give no value. Atoms' charges and spins, lengths and harmonic wavenumbers are r²SCAN's, the last with all but the defect's own atoms held. A free energy adds the ideal gases, those atoms' modes and an O₂'s spin states, less the chosen O's three modes for each O of the film that those atoms include or replace, and no other change in the film's vibrations or edges. To see whether the glass itself had relaxed, each of r²SCAN's forms was undone and relaxed, which can miss a gain. A form one hop away wasn't, and may include one. It's the end of a hop that was recorded, and others may end lower. In, Ga and Zn count as bonded to O, F or N within 2.65, 2.35 and 2.5 Å, and to Cl within 0.35 more. Two anions are bonded within 2.1 Å, or 2.3 with Cl. A metal's count of O leaves out an added O₂. Its bond to O is broken or made if it passes that length by 0.15 Å on both sides. Coordinates are in Å from the middle of the defect's anions, or from the O that has most of a lone hole, as are a form's distances to the chosen site and to other forms. The film's change leaves out any atom that is added or taken out, with its bonds.", "film's_making": "The film is modelled by 8 cubic, periodic and stoichiometric cells of 174 atoms, with no surface and no hydrogen of their own. A learned potential cooled each from a melt, at 10 K/ps from 1,900 to 700 K, at no pressure. r²SCAN relaxed the cells to zero pressure, though a cube keeps a shear stress of about 1 GPa, and aged them: it put a vacancy (neutral, and +2) or a proton at each O, or a hydride beside each metal atom, relaxed, undid that and relaxed again, and kept any form that was over 0.04 eV lower with no O–O or metal–metal bond. A wider search can still find lower ones. A sputtered or ALD film isn't made so, and its structure may differ.", "known_errors": "At 30 sites of ten such defects in three compositions, r²SCAN's search was repeated with up to twice the starts and other random shakes. Of their 55 forms, 51 kept their energy within 0.05 eV. The other four differed by 0.3 to 0.5 eV (20 to 35% of r²SCAN's mean gap), two each way, so a search can miss a lower form. The two that fell were among the five traps beside F or Cl, so the level (+1/−1) may well be too high, there by 0.15 eV. In cells four times as large, relaxed again in r²SCAN at the lower cutoff and with no new search, 55 formation energies moved by 0.13 eV, and 39 levels by 0.12 (root mean squares; both about 9% of that gap). Those of charged added O, of two holes and of two trapped electrons moved by up to 0.5. At the same structures, 16 r²SCAN levels differed in VASP by 0.04 eV, and 47 formation energies by 0.08 (root mean squares; 3 and 6% of that gap). At 15 sites this defect's formation energy at +1 was higher there, by 0.13 eV (9%) on average, for a reason that we haven't traced. From each method's conduction edge, 27 two-electron levels of added O, and of N, F or Cl in an O's place, lay on average 0.60 eV higher in r²SCAN than in the RPA with G₀W₀'s edge, and 0.42 higher in HSE06 (20 and 14% of G₀W₀'s gap). DD-PBE0's and HISS's differed from the RPA's by 2 and 4% of it (root mean squares).", "lab_check": "No energy or level of this defect in an amorphous film was compared with a measurement, so those and their trends with composition are unchecked. In crystals, the enthalpies of making ZnCl₂, GaCl₃ and InCl₃ from their metals' oxides and Cl₂, with O₂ given off, were compared with measured ones, at 298 K and with r²SCAN's harmonic modes. HSE06's were 0.06 eV off for each Cl (a root mean square; 25% of these small enthalpies), within our bar of 0.2 eV, r²SCAN's 28%, DD-PBE0's 24% and HISS's 9%. HSE06's changes between metals were off by 12% of the measured changes, within our bar of 50%. None has dispersion, which would lower these open crystals, so errors may cancel there. HSE06's gap of amorphous InGaZnO₄ is 21% under measured ones, and DD-PBE0's and HISS's are 8 to 9% over.", "cell": {"atoms": "In24 Ga36 Zn12 O102", "side_Å": 12.92, "film's_density_g/cm³": 5.81}, "site": "cell 8, site 137 (In2Ga2), an O that was chosen at random, apart from its cell's others", "that_O_in_the_perfect_film": {"its_metals_(and_how_many_O_each_has)": "Ga at 1.94 Å (5 O), Ga at 2.06 Å (5 O), In at 2.23 Å (5 O), In at 2.37 Å (6 O)", "Bader_charge_e": -1.32, "electron's_potential_energy_over_the_mean_at_O_eV": -0.22, "atoms_within_3.5_Å_of_it_xyz": "O 0.00 0.00 0.00; Ga -0.99 -1.40 -0.91; Ga 0.81 1.02 -1.59; In -1.86 0.95 0.78; In 2.17 -0.76 0.53; O -0.17 -0.47 -2.52; O 2.44 0.99 -0.64; O -2.61 -0.50 -0.71; O -1.29 -2.64 0.75; O 1.99 -1.99 -1.23; O -2.07 2.13 -0.97; O 1.28 -2.05 1.98; O -1.02 2.16 2.20; O 0.39 2.86 -1.88; O 2.62 0.59 2.19; In 1.06 1.90 2.70"}, "cell's_gap_eV": {"r²SCAN": 1.4, "HSE06": 2.5, "DD-PBE0": 3.52, "HISS": 3.47, "HSE06, relaxed": 2.58}, "calculated_static_permittivity_in_the_correction": 12.9, "charges": [{"charge": "+1", "starting_structures": "26", "it_is": "a chloride ion", "its_anions": [{"atom": "Cl", "its_metals_(and_how_many_O_each_has)": "Ga at 2.44 Å (4 O), In at 2.68 Å (5 O), In at 2.81 Å (5 O), In at 2.84 Å (5 O)", "Bader_charge_e": -0.69}], "from_the_chosen_site_Å": 0.62, "film's_change": {"furthest_move": "In by 0.88 Å", "move_over_0.5_Å": "1 In and 1 O", "bonds_made": "1 In–O, 1 Ga–O and 1 Zn–O"}, "atoms_within_3.5_Å_xyz": "Cl 0.00 0.00 0.00; Ga -1.11 -1.56 -1.50; In 2.48 -1.01 -0.08; Ga 1.00 0.94 -2.37; In -2.50 1.24 0.33; In 0.99 1.76 2.00; O -1.13 2.10 1.64; O 2.52 0.74 -1.30; O -0.11 -0.53 -2.88; O -2.62 -0.55 -1.24; O 1.48 -2.18 1.39; O -1.22 -2.76 0.14; O -1.98 2.03 -1.57; O 2.89 0.83 1.34; Ga 0.85 -1.42 2.91; O 1.57 3.00 0.38; O -3.05 -0.49 1.48; Ga -2.24 -2.13 1.60", "its_own_atoms'_wavenumbers_cm⁻¹": [250, 228, 159], "formation_energy_eV": {"r²SCAN": 1.73, "HSE06": 2.12, "DD-PBE0": 2.54, "HISS": 2.68, "HSE06, relaxed": 2.17}, "of_which_the_images'_correction_in_r²SCAN_eV": 0.12, "to_add_for_a_free_energy_eV": {"against": "1 bar of Cl₂ and 0.2 bar of O₂"}}, {"charge": "−1", "starting_structures": "47, of which 33 shared their charge with a band, or had no bond to hold it", "it_is": "a chloride ion, with two electrons trapped near it", "its_anions": [{"atom": "Cl", "its_metals_(and_how_many_O_each_has)": "Ga at 2.52 Å (4 O), In at 2.65 Å (5 O), In at 2.83 Å (5 O)", "Bader_charge_e": -0.69}], "trapped_electrons": {"of_the_highest_filled_level": "In with 4 O has 23% (and gains 0.67 e), In with 5 O has 13% (and gains 0.36 e)", "closest_of_those_metals": "In–In at 2.79 Å, against 3.48 in the perfect film"}, "from_the_chosen_site_Å": 0.8, "film's_change": {"furthest_move": "In by 2.38 Å", "move_over_0.5_Å": "2 In, 4 O, 1 Zn and 1 Ga", "bonds_broken": "5 In–O, 1 Ga–O and 2 Zn–O", "bonds_made": "5 In–O, 2 Ga–O and 5 Zn–O"}, "atoms_within_3.5_Å_xyz": "Cl 0.00 0.00 0.00; Ga -0.94 -1.58 -1.72; In 2.46 -0.94 -0.31; In -1.47 0.34 2.39; Ga 0.71 1.30 -2.43; O -0.85 2.15 1.71; O 2.37 0.88 -1.50; O -2.48 -0.58 -1.55; O 0.14 -0.59 -2.91; O -1.05 -2.81 -0.15; In 1.32 1.87 1.98; O 1.74 -2.31 1.18; Ga 1.23 -1.31 2.61; O -0.75 -1.78 2.52; O 2.75 0.29 1.57; O -1.23 1.88 -2.30; Ga -2.12 -2.27 1.26; O 0.67 0.33 3.28; O -3.00 -0.64 1.41", "its_own_atoms'_wavenumbers_cm⁻¹": [232, 220, 184], "trapped_electrons'_Kohn–Sham_level_from_the_conduction_edge_eV": {"r²SCAN": -0.41, "HSE06": -1.02, "DD-PBE0": -1.92, "HISS": -1.57, "HSE06, relaxed": -1.15}, "formation_energy_eV": {"r²SCAN": 2.46, "HSE06": 2.28, "DD-PBE0": 1.85, "HISS": 2.13, "HSE06, relaxed": 2.23}, "of_which_the_images'_correction_in_r²SCAN_eV": 0.09, "to_add_for_a_free_energy_eV": {"against": "1 bar of Cl₂ and 0.2 bar of O₂"}}], "between_the_charges'_forms_in_r²SCAN_Å": {"+1 and −1": 0.3}, "levels_from_the_conduction_edge_eV": {"(+1/−1)": {"r²SCAN": 0.36, "HSE06": 0.08, "DD-PBE0": -0.35, "HISS": -0.27, "HSE06, relaxed": 0.03}}, "stablest_of_these_charges_at_the_conduction_edge,_before_any_hop": {"r²SCAN": "+1", "HSE06": "+1", "DD-PBE0": "−1", "HISS": "−1", "HSE06, relaxed": "+1"}, "those_methods_agree_on_it": false, "formation_energy_of_this_site's_bare_vacancy,_before_any_settling_elsewhere,_by_charge_eV": {"+2": {"r²SCAN": 3.72, "HSE06": 3.89, "DD-PBE0": 4.78, "HISS": 4.9, "HSE06, relaxed": 4.0}, "0": {"r²SCAN": 4.18, "HSE06": 3.94, "DD-PBE0": 4.01, "HISS": 4.33, "HSE06, relaxed": 3.95}}, "energy_of_filling_it_from_½Cl₂,_with_electrons_at_the_conduction_edge_eV": {"from charge 0 to +1": {"r²SCAN": -2.44, "HSE06": -1.82, "DD-PBE0": -1.46, "HISS": -1.65, "HSE06, relaxed": -1.78}, "from charge +2 to +1": {"r²SCAN": -1.99, "HSE06": -1.77, "DD-PBE0": -2.23, "HISS": -2.22, "HSE06, relaxed": -1.83}}, "if_it_parts_into_that_vacancy_and_a_distant_ion": {"added_ions_compared_in_this_cell": 1, "formation_energy_of_the_lowest_at_−1_eV": {"r²SCAN": -0.38, "HSE06": -0.18, "DD-PBE0": -0.65, "HISS": -0.6, "HSE06, relaxed": -0.2}, "its_sum_with_the_neutral_vacancy's_eV": {"r²SCAN": 3.8, "HSE06": 3.76, "DD-PBE0": 3.35, "HISS": 3.73, "HSE06, relaxed": 3.75}, "that_sum_over_the_searched_form_at_−1_eV": {"r²SCAN": 1.34, "HSE06": 1.48, "DD-PBE0": 1.51, "HISS": 1.59, "HSE06, relaxed": 1.52}, "level_(+1/−1)_with_that_sum,_from_the_conduction_edge_eV": {"r²SCAN": 1.03, "HSE06": 0.82, "DD-PBE0": 0.41, "HISS": 0.52, "HSE06, relaxed": 0.79}}, "notes": ["At charge −1, in r²SCAN, the highest filled level lies within 0.55 eV of the conduction edge, so in a larger cell the band may take its electrons.", "At charge −1, the film doesn't go back once the defect is undone, but in r²SCAN stays 1.09 eV over where it began.", "In r²SCAN, HSE06 and relaxed HSE06 it's a shallow donor here, unless the ion can leave its site behind, and this form at −1 is at most metastable."], "note_on_the_runs": "A run of rough relaxations has up to four, with the time of all and the steps of the longest.", "run_times": ["rough r²SCAN relaxations of a search, in our DFT code, 31 runs (174 atoms): 93 to 2,097 s each on 4 vCPUs (AMD EPYC, Intel Xeon).", "relaxations with a learned potential, and not DFT (174 atoms): 10 s on one shared H100.", "r²SCAN relaxation and single point, in our DFT code, 4 runs (174 atoms): 220 to 1,131 s each on 8 vCPUs (Intel Xeon).", "single points in HSE06, DD-PBE0, HISS, with the search for lower states, in our DFT code, 3 runs (174 atoms): 42 to 60 s each on one H100.", "HSE06 relaxation and single point, in our DFT code, 3 runs (174 atoms): 24 to 32 s each on one H100.", "r²SCAN force constants by finite differences, in our DFT code, 3 runs (174 atoms): 284 to 515 s each on 8 vCPUs (AMD EPYC, Intel Xeon).", "the molecule Cl₂ in each method, with its modes, in our DFT code (2 atoms): 702 s on 8 vCPUs (Intel Xeon).", "the molecule O₂ in each method, in our DFT code (2 atoms): 42 s on one H200.", "single points in r²SCAN, HSE06, DD-PBE0, HISS, with the search for lower states, in our DFT code (174 atoms): 132 s on one H100.", "single points in HSE06, with the search for lower states, in our DFT code (174 atoms): 39 s on one H100."]}